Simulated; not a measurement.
{"formula": "Cs3SbSe4", "space_group": "Pnma", "property": "orbital make-up of the electronic states", "method": {"name": "r²SCAN+rVV10, with Löwdin's projections of the states", "program": "our DFT code", "known_error": "In our tests on 61 crystals, our DFT code and VASP agreed within 0.05 eV on a centre and 1 point on a share nine times in ten, but another choice of orbitals often changes a share by 10 to 60% of itself, and typically moves a centre by 0.1 eV, or by 0.3 for an early metal's d and 0.7 for a metal's p."}, "notes": ["Our DFT code projects the states on free atoms' orbitals, made orthogonal by Löwdin's method, and our own script averages over energy, so counts and shares are approximate.", "A shell's centre is the mean energy of the middle 80% of its filled states, over all its element's atoms, and its marks are the means around their 10% and 90% points. Its count includes its share of the bonds, so a formally empty shell has one too.", "Energies are from the valence-band top, and states are counted down to −17 eV. A shell may have gaps between its marks, so its centre is a mean and needn't be a level. Weight in a distant band can pull a mark far out, and the centre too.", "The shares of the highest filled and the lowest empty state are means over any states that are degenerate with them. Those within 0.3 eV can differ, since a flatter band nearby can outweigh that state.", "The rest of the states lies in shells that aren't named, such as most elements' outer s, or in no orbital, as between the atoms. Most metals' empty p shells aren't projected on, so their neighbours' counts and shares take in part of that weight.", "The empty d shell of Cs isn't projected on, so the other atoms' shares take in part of that weight.", "These states are calculated without spin–orbit coupling, which would split Cs 5p, Sb 5p and Se 4p.", "The remaining notes are on the crystal's structure and ground state.", "The gap in r²SCAN+rVV10 is typically 20 to 30% too narrow, by our tests."], "caution": "The crystal's structure or ground state is in some doubt; see the notes after the results.", "structure": {"cell": {"a": 10.166, "b": 11.937, "c": 10.385}, "sites": [["Cs", "4c", 0.1475, 0.25, 0.0932], ["Cs", "8d", 0.0482, 0.5408, 0.303], ["Sb", "4c", 0.2266, 0.25, 0.5245], ["Se", "4c", 0.0041, 0.25, 0.4223], ["Se", "4c", 0.1979, 0.25, 0.7617], ["Se", "8d", 0.1541, 0.5769, 0.9628]], "relaxed_in": "r²SCAN+rVV10", "starting_structure": "a calculated one from the Materials Project"}, "values": {"filled_shells": {"Cs 5p": {"electrons_per_atom": 6.0, "centre_eV": -7.63, "lower_mark_eV": -8.1, "upper_mark_eV": -7.3}, "Sb 5s": {"electrons_per_atom": 1.4, "centre_eV": -9.85, "lower_mark_eV": -13.1, "upper_mark_eV": -7.1}, "Sb 5p": {"electrons_per_atom": 2.6, "centre_eV": null, "lower_mark_eV": null, "upper_mark_eV": -3.0}, "Se 4p": {"electrons_per_atom": 4.9, "centre_eV": -1.01, "lower_mark_eV": -3.8, "upper_mark_eV": -0.2}}, "shares_within_0.3_eV_of_the_valence_band_top_percent": {"Se 4p": 96, "the rest": 4}, "shares_within_0.3_eV_of_the_conduction_band_bottom_percent": {"Se 4p": 62, "Sb 5s": 24, "Sb 5p": 1, "the rest": 13}, "shares_of_the_highest_filled_state_percent": {"Se 4p": 97, "the rest": 2}, "shares_of_the_lowest_empty_state_percent": {"Se 4p": 54, "Sb 5s": 20, "the rest": 26}}, "ground_state": {"method": "r²SCAN+rVV10", "program": "our DFT code", "energy_above_hull_meV_per_atom": 0, "magnetic_order": "none"}, "notes_on_the_results": {"notes": ["Part of Sb 5p lies far down, among the s bands, which pull its lower mark down to −11.7 eV, and can pull its centre too, which comes out at −4.70 eV, so neither is given as a value.", "The highest energy at which Cs 5p holds most of the states is −7.01 eV, and the next band begins 3.65 eV above that.", "The remaining notes are on the crystal's structure and ground state.", "Learned potentials relaxed some other structures of this formula and put them higher, and DFT didn't calculate them, so one may still be lower."]}, "run_times": {"this_property": ["Our DFT code, r²SCAN+rVV10 single point with density of states (32 atoms, 3×3×3 k-mesh, 180-point k-mesh for the density of states): 3.3 min on 16 vCPUs (AMD EPYC)."]}}